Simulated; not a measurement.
{"formula": "GdRh", "space_group": "Pm-3m", "property": "relaxed structure and ground state", "method": {"name": "vdW-DF2", "program": "VASP 6.6.1", "in_general": "The crystal is relaxed with density functional theory in VASP, a plane-wave PAW code, using vdW-DF2, a nonlocal van der Waals functional, with spin. DFT starts from a learned potential's guess (PET-MAD or PET-OMat) where that lies near the starting structure, and from the starting structure too where the guess goes far. A few collinear magnetic orders are tried wherever a moment survives, and the relaxation keeps the starting symmetry unless such an order lowers it. All this is at 0 K, for perfectly ordered crystals, without zero-point energy, spin–orbit coupling or a Hubbard U. VASP gives the energies, forces and stresses, and our own optimiser moves the atoms and the cell, with the stress corrected for the finite cutoff."}, "caution": "Some of these results are doubtful; see the notes after them.", "structure": {"cell": {"a": 3.559}, "sites": [["Gd", "1a", 0, 0, 0], ["Rh", "1b", 0.5, 0.5, 0.5]], "relaxed_in": "vdW-DF2", "starting_structure": "a measured one from the Crystallography Open Database", "before_relaxation": {"space_group": "Pm-3m", "cell": {"a": 3.435}, "sites": [["Gd", "1a", 0, 0, 0], ["Rh", "1b", 0.5, 0.5, 0.5]]}}, "values": {"volume_Å3_per_atom": 22.54, "density_g_per_cm3": 9.58, "formation_energy_eV_per_atom": -0.916, "band_gap_eV": 0.0, "magnetic_order": "ferromagnetic", "net_spin_moment_μB_per_formula_unit": 6.97, "largest_atomic_spin_moment_μB": 6.95}, "measured": ["Measured at an unlisted temperature: a = 3.435 Å (Zeitschrift für Metallkunde 64, 197, 1973; COD 1523669). The relaxed volume is 11.2% larger."], "notes_on_the_results": {"notes": ["Relaxed GdRh: space group Pm-3m, 2 atoms in the primitive cell, 22.54 Å³ per atom, 9.58 g/cm³", "Neighbours: Gd has 8 Rh at 3.08 Å and 6 Gd at 3.56 Å. Rh has 8 Gd at 3.08 Å and 6 Rh at 3.56 Å.", "Formation energy: −0.916 eV per atom, from hcp Gd (space group P6_3/mmc, antiferromagnetic in vdW-DF2, unlike the real metal) and fcc Rh (space group Fm-3m).", "Magnetism: undecided, since the lowest states are too close to rank with confidence. One has opposed spins and no net moment, and the results here are for another, which is ferromagnetic, with a net moment of 6.97 μB per formula unit (μ₀M = 1.803 T). The moments within atomic spheres, whose radii are about 0.4 of each atom's shortest bond and so grow with it, are Gd 6.95, Rh −0.11 μB.", "This is the lowest state found from four collinear starts. On the structure relaxed from parallel spins, rougher runs with fewer k-points give the states these energies in meV per Gd, by the share of Gd–Gd pairs that are opposed: parallel, 0; 2/3 at 3.56 Å, +4.4; 1/3 at 3.56 Å, +4.9; all at 3.56 Å, +10.0. With each relaxed and with the full k-points, the best other state lies 1.3 meV per Gd higher.", "Band gap (vdW-DF2): none, so it is a metal. The density of states at the Fermi level, averaged over about 0.1 eV, is 0.64 per eV per atom. Its spin polarisation is 2%, in favour of the minority spin."]}, "run_times": {"this_calculation": ["VASP, vdW-DF2 single point, 5 runs (spin-polarised, light settings): from 21 s (2 atoms, 5×5×5 k-mesh) to 75 s (4 atoms, 432 k-points) on 16 vCPUs, summing to 4.1 min.", "The learned potential PET-OMat, finite-difference Hessian to precondition DFT's relaxation, 4 runs: from 10 s (2 atoms) to 11 s (4 atoms) on 4 vCPUs (AMD EPYC), summing to 42 s.", "VASP, vdW-DF2 relaxation, 4 runs (spin-polarised, 3 steps): from 96 s (2 atoms, 256 k-points) to 9.1 min (4 atoms, 1,458 k-points) on 16 vCPUs (AMD EPYC), summing to 15 min.", "VASP, vdW-DF2 single point with band energies (2 atoms, 2,916 k-points, bands at 118 k-points, spin-polarised): 76 s on 16 vCPUs (AMD EPYC).", "Together these used 5.5 vCPU-hours."]}}